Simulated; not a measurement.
{"formula": "TiNb3O6", "space_group": "R-3", "property": "thermal expansion", "method": {"name": "the quasi-harmonic approximation to first order (Grüneisen's relation), by finite displacements in r²SCAN+U", "program": "The DFT code for the forces and stresses, with our own scripts for the phonons and their sums", "known_error": "In our test of r²SCAN on 31 insulators without moments, mostly simple and all bonded in three dimensions, the mean coefficient near 300 K was typically 9% from the measured one, and nine in ten were within 20%, while the seven whose axes were compared, all uniaxial, were typically 1 × 10⁻⁶/K off along an axis and 4 at worst, which a crystal that expands more may exceed."}, "notes": ["The phonons are frozen waves at one special wavevector, in a supercell of 40 atoms, with the crystal pulled and pushed by up to 0.8%.", "The modes and the stiffness are kept as at 0 K, so above 300 K a real crystal's coefficient usually rises further than these do.", "The full quasi-harmonic approximation, which lets the crystal soften as it swells and here, as a simplification, takes each frequency as a straight line in the strain, tends to overshoot in insulators.", "In our test, a finer set of wavevectors typically moved the Grüneisen parameter of a group of modes by under 0.1, but by up to 0.4, and its mean frequency by up to 6%.", "The listed modes are at the volume of 0 K, and their Grüneisen parameters are for pressure from all sides. A single mode's is less sure than a group's, above all at a low frequency.", "Left out are defects, melting and other changes of phase, and any anharmonicity beyond the modes' shift with strain.", "A mean coefficient is over the directions, and at one temperature unless a range is named. The bulk moduli are Reuss's bound. Those at 0 and 300 K are the static lattice's at those temperatures' volumes, so they have only the softening that comes from swelling. The modes are grouped by frequency, and their Grüneisen parameters are weighted by heat capacity. Those, the thermal pressures and any compliances are at the volume of 0 K with zero-point motion, and the mean coefficient is the thermal pressure over three times the modulus there.", "Wavevectors q are in the reciprocal axes of the conventional cell.", "The remaining notes are on the crystal's structure and ground state.", "In our tests on oxides, the gap in r²SCAN with a U missed measured ones by 0.5 eV on average, and was about as often too wide as too narrow."], "structure": {"cell": {"a": 7.934, "c": 14.419}, "sites": [["Ti", "6c", 0, 0, 0.2265], ["Nb", "18f", 0.0213, 0.2168, 0.4223], ["O", "18f", 0.027, 0.2062, 0.6733], ["O", "18f", 0.0771, 0.2376, 0.1665]], "relaxed_in": "r²SCAN+U (U = 1.4 eV on Ti)", "starting_structure": "a calculated one from the Materials Project"}, "values": {"mean_linear_expansion_at_300_K_1e-6_per_K": 4.8, "expansion_by_axis_at_300_K_1e-6_per_K": {"a": 4.9, "b": 4.9, "c": 4.6}, "thermal_pressure_by_axis_at_300_K_MPa_per_K": {"a": 2.3, "b": 2.3, "c": 2.3}, "compliances_at_0_K_per_TPa": {"S11 + S12": 3.7, "S13": -1.59, "S33": 5.22}, "mean_linear_expansion_by_temperature_1e-6_per_K": {"100 K": 1.5, "200 K": 3.6, "300 K": 4.8, "400 K": 5.5, "500 K": 5.8, "700 K": 6.2, "1000 K": 6.4, "1300 K": 6.5}, "mean_linear_expansion_from_300_to_1000_K_1e-6_per_K": 6.0, "fully_quasi_harmonic_expansion_at_300_K_1e-6_per_K": 4.9, "mean_gruneisen_parameter_at_300_K": 0.96, "mean_frequency_by_third_of_the_modes_cm-1": {"lowest": 198, "middle": 345, "highest": 557}, "gruneisen_parameter_by_third_of_the_modes": {"lowest": 0.8, "middle": 1.0, "highest": 1.2}, "part_of_mean_expansion_by_third_of_the_modes_1e-6_per_K": {"lowest": 1.6, "middle": 1.7, "highest": 1.5}, "thermal_pressure_at_300_K_MPa_per_K": 2.3, "zero_point_swelling_percent_of_volume": 0.57, "volume_at_300_K_Å3_per_atom": 13.2, "density_at_300_K_g_per_cm3": 5.31, "static_bulk_modulus_GPa": 164, "bulk_modulus_at_0_K_GPa": 160, "bulk_modulus_at_300_K_GPa": 159, "heat_capacity_at_constant_pressure_at_300_K_J_per_K_mol_atoms": 19.2, "specific_heat_at_300_K_J_per_g_K": 0.454, "calculated_wavevectors": [{"at": "q = (0, 1/2, 1)", "modes_as_cm-1_and_gruneisen_parameter": [[109, -0.4], [119, 0.9], [122, 1.7], [127, 0.5], [161, 1.5], [165, 1.2], [172, 1.96], [174, 1.27], [191, 1.0], [204, 0.73], [215, 0.66], [222, 0.48], [226, 0.39], [237, 0.51], [238, 0.52], [240, 0.78], [250, 0.79], [256, 0.5], [261, 0.54], [265, 0.7], [274, 0.85], [280, 1.23], [283, 1.41], [291, 0.91], [295, 0.85], [301, 0.82], [318, 0.8], [324, 0.81], [329, 1.07], [330, 1.06], [336, 1.2], [336, 1.04], [356, 1.18], [362, 0.69], [391, 1.02], [399, 0.95], [410, 1.13], [420, 0.83], [427, 0.82], [438, 0.5], [442, 0.75], [448, 0.55], [453, 0.63], [454, 0.56], [465, 0.73], [468, 0.76], [478, 0.73], [509, 0.73], [542, 1.96], [554, 1.81], [556, 1.96], [567, 1.29], [581, 1.37], [585, 1.35], [604, 2.27], [621, 1.99], [623, 1.92], [713, 1.33], [721, 1.35], [745, 1.13]]}]}, "ground_state": {"method": "r²SCAN+U", "program": "dft", "energy_above_hull_meV_per_atom": 0, "magnetic_order": "none"}, "notes_on_the_results": {"notes": ["The wavevectors were chosen by the learned potentials PET-OMAD and PET-MAD, which give 4.1 and 4.0 × 10⁻⁶/K for the mean coefficient at 300 K, on structures that the potentials relaxed and DFT didn't. In our tests such a set typically missed a denser one's mean coefficient by 1%, and one time in ten by 4%, and an axis by three times as much.", "Modes with a negative Grüneisen parameter cancel under 1% of what the rest adds to the mean coefficient.", "In DFT the crystal has no imaginary mode at the wavevectors that were calculated for these numbers, near the volume that zero-point motion gives it. It is stable throughout the zone in the learned potentials PET-OMAD, PET-MAD and PET-OMat, on structures that the potentials relaxed and DFT didn't.", "A separate calculation of its harmonic spectrum, by frozen waves, found no imaginary mode at its own wavevectors."]}, "run_times": {"this_property": ["The learned potential PET-OMAD, relaxation, and quasi-harmonic phonons in supercells (20-atom unit cell): 2.8 min on 4 vCPUs (Intel Xeon).", "The learned potential PET-MAD, relaxation, and quasi-harmonic phonons in supercells (20-atom unit cell): 3.0 min on 4 vCPUs (Intel Xeon).", "The learned potential PET-OMat, relaxation, and quasi-harmonic phonons in supercells (20-atom unit cell): 2.5 min on 4 vCPUs (Intel Xeon).", "r²SCAN+U single point, 150 runs: from 5 s (20 atoms, 243 k-points) to 3.2 min (40 atoms, 112 k-points) on 16 vCPUs, summing to 3.6 h.", "Together these used 59 vCPU-hours."]}}